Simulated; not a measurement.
{"formula": "CaPtAl2", "space_group": "Cmcm", "property": "orbital make-up of the electronic states", "method": {"name": "r²SCAN, with Löwdin's projections of the states", "program": "our DFT code", "known_error": "In our tests on 61 crystals, our DFT code and VASP agreed within 0.05 eV on a centre and 1 point on a share nine times in ten, but another choice of orbitals often changes a share by 10 to 60% of itself, and typically moves a centre by 0.1 eV, or by 0.3 for an early metal's d and 0.7 for a metal's p."}, "notes": ["Our DFT code projects the states on free atoms' orbitals, made orthogonal by Löwdin's method, and our own script averages over energy, so counts and shares are approximate.", "A shell's centre is the mean energy of the middle 80% of its filled states, over all its element's atoms, and its marks are the means around their 10% and 90% points. Its count includes its share of the bonds, so a formally empty shell has one too.", "Energies are from the Fermi level, and states are counted down to −12 eV, or −17 for Al 3p. A shell may have gaps between its marks, so its centre is a mean and needn't be a level. Weight in a distant band can pull a mark far out, and the centre too.", "Densities of states are of both spins, and are converged to about 5%, except beside narrow peaks and in dips. Those at the Fermi level are averaged over about 0.1 eV, so beside a steep edge they take in its tail.", "The rest of the states lies in shells that aren't named, such as most elements' outer s, or in no orbital, as between the atoms. Most metals' empty p shells aren't projected on, so their neighbours' counts and shares take in part of that weight.", "The empty d shell of Ca is projected on for the shares, and not for the counts.", "The d shell of Ca is wide enough to take in part of the neighbours' states, so its weight at the Fermi level can be too high.", "These states are calculated without spin–orbit coupling, which would split Pt 5d."], "structure": {"cell": {"a": 4.191, "b": 10.539, "c": 7.236}, "sites": [["Ca", "4c", 0, 0.0573, 0.25], ["Pt", "4c", 0, 0.782, 0.25], ["Al", "8f", 0, 0.3351, 0.0571]], "relaxed_in": "r²SCAN", "starting_structure": "a calculated one from the Open Quantum Materials Database"}, "values": {"filled_shells": {"Pt 5d": {"electrons_per_atom": 9.1, "centre_eV": -4.1, "lower_mark_eV": -5.5, "upper_mark_eV": -2.6}, "Al 3p": {"electrons_per_atom": 2.4, "centre_eV": -2.98, "lower_mark_eV": -6.8, "upper_mark_eV": -0.5}}, "states_at_the_fermi_level_per_eV_per_atom": 0.38, "mean_states_per_eV_per_atom_in_ranges_from_the_fermi_level": {"−1.5 to 0 eV": 0.45, "−0.3 to 0 eV": 0.4, "0 to 0.3 eV": 0.37, "0 to 1.5 eV": 0.29}, "shares_at_the_fermi_level_percent": {"Al 3p": 53, "Ca 3d": 22, "Pt 5d": 10, "the rest": 15}, "states_at_the_fermi_level_per_eV_per_atom_of_its_element": {"Ca 3d": 0.33, "Pt 5d": 0.15, "Al 3p": 0.4}}, "ground_state": {"method": "r²SCAN", "program": "our DFT code", "energy_above_hull_meV_per_atom": 0, "magnetic_order": "none"}, "notes_on_the_results": {"notes": ["Within 1.5 eV of the Fermi level the density of states, per eV and atom and averaged over about 0.1 eV, is highest (0.59) at −1.05 eV. It stays above half of that from −2.38 to +0.78 eV, which reaches beyond those 1.5 eV. Within 1.5 eV of the Fermi level it is lowest (0.14) at +1.40 eV."]}, "run_times": {"this_property": ["Our DFT code, r²SCAN single point with density of states, 2 runs (8 atoms, 405 k-points, 2,601-point k-mesh for the density of states): 17 s each on 16 vCPUs (AMD EPYC).", "Of these, the runs added for the analysis of the shells (methods run: r²SCAN) used 4.5 vCPU-minutes.", "Of these, the runs added for the analysis of the Fermi level (methods run: r²SCAN) used 4.5 vCPU-minutes.", "A calculation may also rest on runs that weren't added for it."]}}